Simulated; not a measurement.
{"fragment": "cyclo[CCHCHCHCHCH]", "formula": "C6H5", "face": "tetragonal WSi₂(112)", "about": "Part of a network of reactions for the thermal atomic layer deposition of WSi2 on itself. The slab was cut from the crystal at rev-vdW-DF2's lattice (a = 3.226, c = 7.858 Å), and is 8.4 Å thick, with its lowest 57% of atoms held and Si outermost. In rev-vdW-DF2 it had the lowest surface energy of 19 endings of 9 low-index faces that aren't polar, each in its smallest cell, at chemical potentials midway between those of the film's equilibria with its two neighbouring solids. In rev-vdW-DF2's tests of this slab with Cl, CO and an adatom, a finer k-mesh than the energies' moved an energy of adsorption by up to 0.005 eV (0.3%), a wider cell (where the site was the same) by 0.04 eV (2.4%), and more held layers by 0.09 eV (5.5%), where the percentages are of those energies' mean size. Its outer atoms shift off their symmetric places, in patterns that lie within 0.02 eV a cell of one another. The film is taken to be this form of the crystal, though it may grow in another, or be amorphous.", "method": "Plane-wave PAW DFT. rev-vdW-DF2 made the structures and vibrations, from starts that learned potentials proposed, and r²SCAN+rVV10, optB88-vdW and RPBE are single points on those structures. optB88-vdW is close kin to rev-vdW-DF2, so their agreement shows little, and RPBE has no dispersion, so it binds large fragments too weakly. A star marks what is adsorbed. Each fragment is alone in its cell on a clean face, where a film that grows is crowded and rough. Energies are electronic, with no zero-point energy unless they say so. The slab is W24Si60, with its lowest 48 atoms held, in a cell of 1.24 nm² by 27.5 Å, with a dipole correction. Its k-mesh is 2×2 shifted for structures and 3×3 for energies, which are extrapolated from a Gaussian smearing of 0.2 eV. Each energy had a search for lower electronic states. rev-vdW-DF2's also tested for a magnet, and the other methods have spin only where it found one. Free molecules and solids were relaxed in rev-vdW-DF2 too, in cells and meshes of their own, and each method has one cutoff for them and the slab. Atoms count as bonded within 1.22 times the sum of their covalent radii plus 0.1 Å, and hollows of different stacking aren't told apart. Wavenumbers are with the slab held still, so by the reduced mass the stretch of a bond to one of its atoms is too low, by up to about half where that atom is much the lighter.", "search": "The learned potential PET-MAD relaxed 112 starts, which were made by docking it at random sites. It then tried 96 changes to the lowest. Another learned potential relaxed 144 more starts. DFT relaxed 4 of the proposed structures.", "known_errors": ["Against 9 binding energies of H, O and small molecules on Ru, Rh and Ir, derived from measurements, the mean absolute error was 0.33 eV (29% of the mean size) in rev-vdW-DF2, 0.49 (43%) in r²SCAN+rVV10, 0.33 (29%) in optB88-vdW and 0.29 (25%) in RPBE. In rev-vdW-DF2, all of them were too strong. RPBE's error is mostly that of NH₃ and two alkanes, which it binds too weakly or not at all. In rev-vdW-DF2, 7 differences between them of over 0.2 eV (0.61 on average) were 25% off, and 100% had the right sign. So rev-vdW-DF2 missed our pass mark (0.2 eV and 25%, with differences under 50% off and 85% right in sign). Trends between faces are barely tested. No measured case had a halogen, a precursor or a large ligand, or was on Mo or a compound.", "A random 75 early fragments were searched again, about three times as hard and from another seed. In rev-vdW-DF2 that found a state over 0.1 eV lower (3% of a mean formation energy) in 6 of them, by at most 0.8 eV. The larger ones among them had had about 50 to 65 starts on PET-MAD, where later ones have 112."], "first_starts_that_became_something_else_on_PET-MAD": {"[C]1[CH][CH]2[CH]3[CH]1[CH]23*": 1}, "formation_energy_eV": {"reaction": "6 CH4(g) → cyclo[CCHCHCHCHCH]* + 9.5 H2(g)", "rev-vdW-DF2": 5.64, "r²SCAN+rVV10": 6.46, "optB88-vdW": 5.49, "RPBE": 6.82, "range": "1.33 eV, 22% of their mean size (0.97 eV without RPBE)", "signs": "agree"}, "in_rev-vdW-DF2": {"bonded": "C to 1 Si", "bonds_to_the_slab_Å": {"C1–Si(s)": [1.89]}, "own_bonds_Å": {"C1–C2": 1.41, "C2–C4": 1.39, "C4–C6": 1.4, "C6–C8": 1.4, "C1–C10": 1.41, "C8–C10": 1.4}, "bader_charge_e": -0.67, "bader_charges_e": {"C1": -0.69, "C2": -0.02, "C4": -0.01, "C6": -0.01, "C8": -0.01, "C10": -0.02}, "work_function_eV": {"clean": 4.63, "with_it": 4.32}, "largest_move_of_a_slab_atom_Å": 0.13, "structure_Å": "C1 0.00 0.00 2.01; C2 -0.73 -0.96 2.73; H3 -1.28 -1.74 2.20; C4 -0.76 -0.93 4.12; H5 -1.33 -1.68 4.67; C6 -0.08 0.07 4.82; H7 -0.11 0.10 5.91; C8 0.65 1.03 4.11; H9 1.19 1.82 4.65; C10 0.69 1.00 2.72; H11 1.26 1.75 2.17; Si(s) 0.07 -0.02 0.12"}, "run_times": ["a search for a fragment's poses with the learned potential PET-MAD (95 atoms): 986 s on 16 vCPUs (AMD EPYC).", "relaxations with a learned potential, and not DFT (95 atoms): 39 s on one shared H100.", "rev-vdW-DF2 relaxation of a slab, 5 runs (84 to 95 atoms): 26 to 668 s each on 16 vCPUs (AMD EPYC, Intel Xeon).", "rev-vdW-DF2 single point on a slab, with a search for lower electronic states, 3 runs (84 to 95 atoms): 15 to 373 s each on 16 vCPUs (AMD EPYC, Intel Xeon).", "r²SCAN+rVV10 single point on a slab, with a search for lower electronic states, 2 runs (84 to 95 atoms): 90 to 121 s each on 16 vCPUs (AMD EPYC).", "optB88-vdW single point on a slab, with a search for lower electronic states, 2 runs (84 to 95 atoms): 30 to 77 s each on 16 vCPUs (AMD EPYC, Intel Xeon).", "RPBE single point on a slab, with a search for lower electronic states, 2 runs (84 to 95 atoms): 39 to 63 s each on 16 vCPUs (Intel Xeon).", "rev-vdW-DF2 force constants of an adsorbate by finite differences in the DFT code, 2 runs (95 atoms): 432 to 493 s each on 16 vCPUs (AMD EPYC)."]}